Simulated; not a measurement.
{"formula": "RbCe2SbS8", "space_group": "Cm", "property": "electric field gradients and quadrupole couplings", "method": {"name": "r²SCAN+rVV10", "program": "dft", "known_error": "In our tests on 74 crystals, 83 quadrupole couplings of various elements lay typically 10% from the measured ones, and within 25% four times in five, though small ones can be far off."}, "notes": ["The gradients are for atoms at rest. Vzz is the tensor's principal value of largest size. A coupling is the size of eQVzz/h, for the isotope's tabulated quadrupole moment Q (Stone, IAEA, INDC(NDS)-0833, 2021). A site's number counts its element's sites in the structure's order.", "Spin–orbit coupling is left out, which can move the gradients at and beside Ce and Sb. In our tests it moved some heavy elements' by next to nothing, and Bi's in Bi₂Se₃ by over half.", "The remaining notes are on the crystal's structure and ground state.", "r²SCAN leaves the 4f electron of trivalent Ce at the Fermi level, which can make an insulator a metal. A partly filled 4f shell has several states in r²SCAN, and a calculation can end in one that is up to 0.1 eV per atom above the lowest.", "Without spin–orbit coupling, a narrow gap in r²SCAN+rVV10 of a compound of Sb, Te, Hg or Tl can be too wide as well as too narrow.", "With spin–orbit coupling a gap in r²SCAN+rVV10 is usually too narrow, so it needn't be nearer the real one than the gap without."], "caution": "The crystal's structure or ground state is in some doubt; see the notes after the results.", "values": {"sites": {"Rb": {"Vzz_1e21_V_per_m2": 2.28, "asymmetry": 0.69, "isotope": "87Rb", "quadrupole_coupling_size_MHz": 7.37, "highest_NQR_line_MHz": 3.97}, "Ce": {"Vzz_1e21_V_per_m2": 7.64, "asymmetry": 0.61}, "Sb": {"Vzz_1e21_V_per_m2": -20.3, "asymmetry": 0.71, "Vzz_axis": "at 50° to its shortest bond (to S)", "isotope": "121Sb", "quadrupole_coupling_size_MHz": 266, "highest_NQR_line_MHz": 73.9}, "S1": {"Vzz_1e21_V_per_m2": 11.8, "asymmetry": 0.19, "isotope": "33S", "quadrupole_coupling_size_MHz": 19.8, "highest_NQR_line_MHz": 9.96}, "S2": {"Vzz_1e21_V_per_m2": 12.0, "asymmetry": 0.21, "isotope": "33S", "quadrupole_coupling_size_MHz": 20.1, "highest_NQR_line_MHz": 10.1}, "S3": {"Vzz_1e21_V_per_m2": 22.6, "asymmetry": 0.07, "isotope": "33S", "quadrupole_coupling_size_MHz": 37.9, "highest_NQR_line_MHz": 19.0}, "S4": {"Vzz_1e21_V_per_m2": 22.6, "asymmetry": 0.06, "isotope": "33S", "quadrupole_coupling_size_MHz": 38.0, "highest_NQR_line_MHz": 19.0}, "S5": {"Vzz_1e21_V_per_m2": 5.92, "asymmetry": 0.03, "isotope": "33S", "quadrupole_coupling_size_MHz": 9.94, "highest_NQR_line_MHz": 4.97}}}, "structure": {"cell": {"a": 8.073, "b": 11.211, "c": 7.159, "beta": 106.63}, "sites": [["Rb", "2a", 0, 0, 0], ["Ce", "4b", 0.1308, 0.2497, 0.5331], ["Sb", "2a", 0.4579, 0, 0.839], ["S", "2a", 0.1622, 0, 0.6198], ["S", "2a", 0.6434, 0, 0.6225], ["S", "4b", 0.3208, 0.167, 0.2809], ["S", "4b", 0.3156, 0.3502, 0.293], ["S", "4b", 0.4487, 0.238, 0.8012]], "relaxed_in": "r²SCAN+rVV10", "starting_structure": "a guess, made by putting other elements into another crystal's structure, and relaxing or resizing it with learned potentials"}, "ground_state": {"method": "r²SCAN+rVV10", "program": "dft", "energy_above_hull_meV_per_atom": 4, "magnetic_order": "none"}, "notes_on_the_results": {"notes": ["By Löwdin's projections, Sb's p orbital along the axis of Vzz holds 0.95 electrons, and the two across it 0.73 each on average. These counts move charge from anions to cations, so they compare only between sites with like neighbours, and to about 0.03 electron. In our tests such counts followed large changes of a gradient, but not always those of about 10%.", "The remaining notes are on the crystal's structure and ground state.", "Its Ce comes out tetravalent, with no moment, which is doubtful in a compound without N, O, F or Cl: in our tests Ce was trivalent in all 30 such compounds that had a gap and a measured structure, though most of their formulas ask for that. So the real crystal, if it exists, may have moments on Ce, and then a narrower gap or none, whatever the method's usual error."]}, "run_times": {"this_property": ["r²SCAN+rVV10 single point with electric field gradients (12 atoms, 128 k-points): 62 s on 16 vCPUs (Intel Xeon).", "r²SCAN+rVV10 single point (12 atoms, 128 k-points): 28 s on 16 vCPUs (AMD EPYC).", "Together these used 24 vCPU-minutes."]}}